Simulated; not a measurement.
{"formula": "Ba3CrTi2O9", "space_group": "C2/m", "property": "band gap", "method": {"name": "HSE06, without phonons or spin–orbit coupling", "program": "dft", "known_error": "In our tests on 44 magnetic insulators of 3d metals, HSE06 missed the measured gap, mostly an edge of absorption, by 0.7 eV on average, and was usually too wide."}, "notes": ["Whether the gap is direct is judged in the zone of the magnetic cell, which is twice as large as the crystal's primitive cell and folds its bands.", "HSE06 can hold up moments and open a false gap in a compound that is really a metal, as many with one d electron or a mixed valence are.", "The remaining notes are on the crystal's structure and ground state.", "r²SCAN+U can choose the wrong magnetic order, or give one to a crystal that really has none.", "With a U, an order of the d orbitals can distort a crystal far more than it really does."], "structure": {"cell": {"a": 9.765, "b": 5.601, "c": 6.883, "beta": 90.5}, "sites": [["Ba", "2a", 0, 0, 0], ["Ba", "4i", 0.3336, 0, 0.6647], ["Cr", "2c", 0, 0, 0.5], ["Ti", "4i", 0.3311, 0, 0.168], ["O", "2b", 0, 0.5, 0], ["O", "4e", 0.25, 0.25, 0], ["O", "4i", 0.1705, 0, 0.3314], ["O", "8j", 0.0802, 0.2438, 0.6626]], "relaxed_in": "r²SCAN+U (U = 1 eV on Cr and 1.4 eV on Ti)", "starting_structure": "a calculated one from the Alexandria database"}, "values": {"band_gap_eV": 1.72, "gap_type": "indirect", "least_direct_gap_eV": 1.8, "sizes_of_the_largest_moments_within_atomic_spheres_μB": {"Cr": 1.72}}, "ground_state": {"method": "r²SCAN+U", "program": "dft", "energy_above_hull_meV_per_atom": 42, "band_gap_eV": 0.45, "magnetic_order": "antiferromagnetic"}, "notes_on_the_results": {"notes": ["The remaining notes are on the crystal's structure and ground state.", "The crystal's structure is within 0.1 Å of space group P-3m1.", "The crystal's relaxation began in space group P-3m1 with 15 atoms in the primitive cell, and didn't keep that symmetry."]}, "run_times": {"this_property": ["HSE06 single point with band energies (30 atoms, 30 k-points, bands at 4 k-points, spin-polarised): 99 s on 16 vCPUs (AMD EPYC)."]}}